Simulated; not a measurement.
{"formula": "Ca3Mn2SbO9", "space_group": "P-1", "property": "band gap", "method": {"name": "HSE06, without phonons or spin–orbit coupling", "program": "dft", "known_error": "In our tests on 44 magnetic insulators of 3d metals, HSE06 missed the measured gap, mostly an edge of absorption, by 0.7 eV on average, and was usually too wide."}, "notes": ["Whether the gap is direct is left open, since the calculated cell is nearly 3 copies of a smaller one, whose bands it folds together.", "HSE06 can hold up moments and open a false gap in a compound that is really a metal, as many with one d electron or a mixed valence are.", "HSE06 with spin–orbit coupling isn't set up here for magnets.", "Spin–orbit coupling, which is left out, may change this gap.", "The remaining notes are on the crystal's structure and ground state.", "r²SCAN+U can choose the wrong magnetic order, or give one to a crystal that really has none."], "caution": "The crystal's structure or ground state is in some doubt; see the notes after the results.", "values": {"band_gap_eV": 0.59, "gap_type": null, "least_direct_gap_eV": null, "band_gap_with_spin_orbit_eV": null, "sizes_of_the_largest_moments_within_atomic_spheres_μB": {"Mn": 3.35}}, "structure": {"cell": {"a": 5.491, "b": 7.572, "c": 16.243, "alpha": 89.86, "beta": 88.16, "gamma": 89.77}, "sites": [["Ca", "2i", 0.0326, 0.2348, 0.168], ["Ca", "2i", 0.0359, 0.2489, 0.4981], ["Ca", "2i", 0.0527, 0.2365, 0.8361], ["Ca", "2i", 0.4547, 0.757, 0.6787], ["Ca", "2i", 0.4447, 0.7668, 0.0056], ["Ca", "2i", 0.4462, 0.7562, 0.3306], ["Mn", "1a", 0, 0, 0], ["Mn", "1c", 0, 0.5, 0], ["Mn", "2i", 0.0052, 0.0014, 0.6707], ["Mn", "2i", 0.0072, 0.4985, 0.6689], ["Mn", "2i", 0.4924, 0.0021, 0.1632], ["Sb", "1f", 0.5, 0, 0.5], ["Sb", "1h", 0.5, 0.5, 0.5], ["Sb", "2i", 0.4901, 0.4979, 0.1614], ["O", "2i", 0.0257, 0.7474, 0.9733], ["O", "2i", 0.0228, 0.7508, 0.3037], ["O", "2i", 0.0342, 0.7519, 0.6438], ["O", "2i", 0.192, 0.5446, 0.0966], ["O", "2i", 0.1988, 0.9617, 0.094], ["O", "2i", 0.2148, 0.5492, 0.4367], ["O", "2i", 0.2161, 0.9522, 0.4342], ["O", "2i", 0.2344, 0.9664, 0.7678], ["O", "2i", 0.2264, 0.5463, 0.7739], ["O", "2i", 0.2924, 0.0376, 0.9322], ["O", "2i", 0.2813, 0.0416, 0.2589], ["O", "2i", 0.293, 0.0501, 0.5985], ["O", "2i", 0.2841, 0.4554, 0.2614], ["O", "2i", 0.2972, 0.4493, 0.6005], ["O", "2i", 0.2998, 0.4548, 0.9387], ["O", "2i", 0.4631, 0.2453, 0.1337], ["O", "2i", 0.4685, 0.2497, 0.4639], ["O", "2i", 0.4928, 0.2472, 0.8128]], "relaxed_in": "r²SCAN+U (U = 1.7 eV on Mn)", "starting_structure": "a calculated one from the Materials Project"}, "ground_state": {"method": "r²SCAN+U", "program": "dft", "energy_above_hull_meV_per_atom": 22, "band_gap_eV": 0.0, "band_gap_with_spin_orbit_eV": 0.0, "magnetic_order": "ferromagnetic", "kind_of_order_is_decided_in_this_method": false}, "notes_on_the_results": {"notes": ["The structure was relaxed as a metal's, since r²SCAN+U leaves it no gap.", "The remaining notes are on the crystal's structure and ground state.", "The magnetic order is undecided, since the lowest states are too close to rank with confidence.", "The crystal comes out as a metal with its U, which suits insulators: a U favours moments, and an order of charges or orbitals that would open a gap can be missed."]}, "run_times": {"this_property": ["HSE06 single point with band energies, 3 runs (60 atoms, 12 k-points, spin-polarised): from 96 s to 3.4 min (both of those: bands at 6 k-points) on 32 vCPUs, summing to 8.1 min.", "PBEsol+U single point, 6 runs (60 atoms, 6 k-points, spin-polarised): 9 to 24 s each on 16 vCPUs, summing to 80 s.", "PBEsol+U search for the lowest filling of the orbitals (60 atoms, 6 k-points, spin-polarised, light settings): 60 s on 16 vCPUs (Intel Xeon).", "Together these used 5.0 vCPU-hours."]}}